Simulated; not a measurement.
{"property": "XPS core-level shifts at a defect", "host": "β-Ga₂O₃", "formula": "Ga2O3", "space_group": "C2/m", "defect": "N on a site of O next to S on a site of O", "symbol": "N_O–S_O(+1)", "charge": 1, "series": ["Core-level shifts of N in β-Ga₂O₃", "Core-level shifts of S in β-Ga₂O₃", "Core-level shifts of the host's atoms around a guest on a site of O next to S on a site of O in β-Ga₂O₃"], "method": "Every value is calculated by DFT, and not measured, in the plane-wave PAW program VASP 6.6.1. The cell has 170 sites, on a lattice from r²SCAN in our DFT code, with one mean-value k-point, a cutoff of 410 eV, a finer grid for the density than usual and the PAW files Ga_d_GW, N, O and S_GW. The start is the lowest state of this charge in an earlier search of many sites, shapes and spins, in r²SCAN and HSE06. Its relaxation is in the meta-GGA r²SCAN, as a closed shell. That state's bonds, charges and core levels are used to choose at most three atoms, within 5.5 Å of the defect. On that structure, r²SCAN, the screened hybrid HSE06 and the GGA PBEsol give each one's binding energy as the difference of two total energies (ΔSCF), without and with a whole core hole. Its electron leaves the cell, the valence electrons relax, and the atoms and the other core electrons are held. The hole has no spin, and there is no spin–orbit coupling. Such an energy holds a constant of the PAW file, so only its shift is given, from a reference in the same supercell. Our own code aligns each cell with the perfect one by its far atoms' core levels, and takes out the potential of a charged defect's images, as Kumagai and Oba's point charges (Phys. Rev. B 89, 195205) in the crystal's calculated static permittivity. Bader charges are from critic2, with the smooth valence density summed in the whole density's basins, so they can differ from all-electron ones. The warm-ups start from neutral atoms' density, which in a charged cell draws a harmless warning from VASP's mixer (BRMIX).", "definitions": "A positive shift is to a higher binding energy. It's that between two peaks of one sample, with one Fermi level, in the limit of few defects. A defect that moves the Fermi level also moves all the peaks together, which isn't counted. A charged defect's own potential is counted, with no screening by free carriers or by a nearby defect of the other sign. The initial-state part is from the Kohn–Sham core level in the ground state, and the screening part is the rest, which is negative where the electrons screen the hole better than at the reference. The final state is the one that an SCF with a closed shell reached, and there are no satellites, widths or intensities. Few atoms lie beside a dilute defect, so a shift doesn't show that its peak could be seen. A small v is a vacancy.", "lab_check": "This method missed its lab check, whose mark was a mean miss of 25%. On 36 shifts of a host's atom with one or two known bonds changed, r²SCAN's mean miss was 0.63 eV, or 56% of the measured shifts' mean size (59% in HSE06 and 52% in PBEsol). Of the 34 that were measured at 0.3 eV or more, it gave 33 the right sign and 1 almost no shift, but it gave the smaller shift of Si–H in silicon the wrong sign. All are lines of O, C, Si, Ge or As, so no metal's line was checked, and none was measured at a lone defect in a bulk crystal. They are of the same bond at a surface, at an interface or in a film, where its strain, screening and charge differ. Our shift was too large in 13 of the 14 where our defect was charged (mostly O–H), and too small in 15 of the 22 where it was neutral. On 6 shifts between two forms of a guest, mostly in heavily doped or implanted samples, r²SCAN's mean miss was 2.55 eV (89%), with every sign right. Most of that miss is from two shifts in SiO₂ between forms of opposite charge, which it made about 2.5 times too large.", "known_error": "In our tests in r²SCAN, a cell about twice as large moved 35 shifts at 16 charged defects by a mean 0.02 eV (1.5% of their mean size) and at most 0.08, and 12 shifts at 6 neutral ones by a mean 0.04 eV (6%) and at most 0.15, at a deep defect in silicon. A cutoff of 600 eV with harder PAW files for the light elements moved 20 shifts by a mean 0.01 eV (0.7%). Like atoms' core levels in the perfect cells differ by up to 0.04 eV, and mostly by under 0.01, so a shift of under 0.1 eV means little. Searching 61 defects again, with three times the random moves, found a lower state at 7 of their 183 stable charges (4%).", "notes": ["In our tests on a few gas molecules, the frozen core of this PAW file for S made S 2p shifts about 6% larger than all-electron ΔSCF's in PySCF."], "lines": [{"line": "N 1s", "atom": "N1", "which": "the defect's own N", "neighbours_in_r²SCAN": "1 S at 1.73 Å and 3 Ga at 1.96 to 2.06 Å", "Bader_charge_in_r²SCAN_e": -1.35, "against": "the line of N_O(-1) in the same crystal", "shift_eV": {"r²SCAN": 3.37, "HSE06": 3.44, "PBEsol": 3.14}, "agreement_between_methods": "The three methods agree on the sign. They span 0.30 eV, or 9% of their mean size.", "parts_in_r²SCAN_eV": {"initial_state": 3.32, "screening": 0.05}, "alignment_and_images_included_in_r²SCAN_eV": 0.68, "reference_sites_in_r²SCAN": [{"neighbours": "4 Ga at 1.85 to 1.97 Å", "Bader_charge_e": -1.59}]}, {"line": "S 2p", "atom": "S2", "which": "the defect's own S", "neighbours_in_r²SCAN": "1 N at 1.73 Å and 3 Ga at 2.26 to 2.31 Å", "Bader_charge_in_r²SCAN_e": -0.19, "against": "the line of S_O(0) in the same crystal", "shift_eV": {"r²SCAN": 2.87, "HSE06": 2.94, "PBEsol": 2.71}, "agreement_between_methods": "The three methods agree on the sign. They span 0.23 eV, or 8% of their mean size.", "parts_in_r²SCAN_eV": {"initial_state": 2.83, "screening": 0.04}, "alignment_and_images_included_in_r²SCAN_eV": 0.31, "reference_sites_in_r²SCAN": [{"neighbours": "3 Ga at 2.18 to 2.28 Å", "Bader_charge_e": -0.97}]}, {"line": "Ga 2p", "atom": "Ga8", "which": "the Ga whose bonds the defect changes most, or one of several such, which is on or near a site of its own, 2.3 Å from the nearest part of the defect", "neighbours_in_r²SCAN": "5 O at 1.88 to 2.19 Å and 1 S at 2.31 Å", "Bader_charge_in_r²SCAN_e": 1.9, "against": "the line of Ga on the same kind of site in the perfect crystal", "shift_eV": {"r²SCAN": 0.53, "HSE06": 0.54, "PBEsol": 0.52}, "shift_from_the_mean_line_of_all_its_sites_eV": {"r²SCAN": 0.48, "HSE06": 0.5, "PBEsol": 0.45}, "agreement_between_methods": "The three methods agree on the sign. They span 0.02 eV, or 4% of their mean size.", "parts_in_r²SCAN_eV": {"initial_state": 0.74, "screening": -0.21}, "alignment_and_images_included_in_r²SCAN_eV": 0.38, "reference_sites_in_r²SCAN": [{"share": 0.5, "neighbours": "4 O at 1.84 to 1.87 Å", "Bader_charge_e": 1.91, "shift_from_the_mean_eV": 0.04}, {"is_this_atom's": true, "share": 0.5, "neighbours": "6 O at 1.94 to 2.08 Å", "Bader_charge_e": 2.0, "shift_from_the_mean_eV": -0.04}]}], "structure_in_r²SCAN": {"shape": "One N lies 0.50 Å from a 3-fold site of O, with 1 S at 1.73 Å and 3 Ga at 1.96 to 2.06 Å. One S lies 0.59 Å from a 3-fold site of O, with 1 N at 1.73 Å, 3 Ga at 2.26 to 2.31 Å and 4 O at 2.77 to 2.87 Å. Those two atoms are 1.73 Å apart. The site of O that holds N is of kind 2 of 3, which has 3 Ga at 1.84 to 1.94 Å in the perfect crystal. The site of O that holds S is of kind 2 of 3, which has 3 Ga at 1.84 to 1.94 Å in the perfect crystal.", "largest_force_eV_per_Å": 0.03, "triplet_above_the_closed_shell_at_this_structure_and_k_point_eV": 3.59, "nearest_and_most_shifted_atoms": {"columns": "atom, x, y and z (Å from the defect's middle), Bader charge (e), and initial-state shift (eV; Ga 2p, N 1s, O 1s and S 2p) from its own site in the perfect crystal, or for one of the defect's own atoms from its reference", "rows": ["N1 0.195 -0.001 -0.842 -1.35 +3.32", "S2 -0.195 0.001 0.842 -0.19 +2.83", "Ga3 -0.745 -1.555 -1.582 +1.85 +0.53", "Ga4 -0.751 1.551 -1.581 +1.85 +0.53", "Ga5 2.252 -0.006 -1.003 +1.95 +0.53", "Ga6 0.908 -1.748 1.748 +1.80 +0.85", "Ga7 0.909 1.751 1.754 +1.80 +0.85", "Ga8 -2.488 0.000 1.124 +1.90 +0.74", "O9 -2.138 -1.592 -0.335 -1.30 +0.20", "O10 -2.142 1.592 -0.331 -1.30 +0.19", "O11 2.137 1.599 0.391 -1.30 +0.30", "O12 2.139 -1.606 0.387 -1.30 +0.31", "O13 2.514 1.505 -2.161 -1.30 +0.37", "O14 2.513 -1.516 -2.162 -1.30 +0.36", "O15 0.286 3.048 -1.305 -1.29 +0.27", "O16 0.290 -3.053 -1.310 -1.29 +0.25", "O17 1.193 -1.532 3.511 -1.28 +0.53", "O18 1.197 1.538 3.518 -1.28 +0.53"]}, "references": {"N_O(-1)": "One N lies on a 4-fold site of O, with 4 Ga at 1.85 to 1.97 Å. The site of O that holds N is of kind 1 of 3, which has 4 Ga at 1.87 to 2.07 Å in the perfect crystal.", "S_O(0)": "One S lies 0.43 Å from a 3-fold site of O, with 3 Ga at 2.18 to 2.28 Å. The site of O that holds S is of kind 3 of 3, which has 3 Ga at 1.84 to 1.94 Å in the perfect crystal."}, "primitive_cell_Å": ["0.0000 3.0398 0.0000", "-1.3888 0.0000 5.6410", "6.1283 -1.5199 0.0022"], "supercell_matrix": [[-2, -2, -1], [-4, 1, 0], [1, -1, -2]], "nearest_image_Å": 12.6}, "run_times": ["r²SCAN relaxation in VASP, with core levels and a triplet's single point, 3 runs (170 atoms): 1,278 to 2,269 s each on 16 vCPUs (AMD EPYC).", "r²SCAN relaxation of the perfect cell in VASP, with core levels (170 atoms): 1,010 s on 16 vCPUs (AMD EPYC).", "r²SCAN single point in VASP, and its Bader charges in critic2, 4 runs (170 atoms): 513 to 673 s each on 16 vCPUs (AMD EPYC).", "r²SCAN single points without a core hole and with each, in VASP, from a semilocal warm-up, 5 runs (170 atoms): 945 to 2,180 s each on 16 vCPUs (AMD EPYC, Intel Xeon).", "HSE06 single point without a core hole, in VASP, from a semilocal warm-up, 4 runs (170 atoms): 2,096 to 3,185 s each on 16 vCPUs (AMD EPYC, Intel Xeon).", "HSE06 single point with a core hole, in VASP, from a semilocal warm-up, 10 runs (170 atoms): 2,048 to 3,531 s each on 16 vCPUs (AMD EPYC, Intel Xeon).", "PBEsol single points without a core hole and with each, in VASP, from a semilocal warm-up, 5 runs (170 atoms): 427 to 761 s each on 16 vCPUs (AMD EPYC, Intel Xeon).", "PBEsol single point without a core hole, in VASP, from a semilocal warm-up (170 atoms): 371 s on 16 vCPUs (AMD EPYC)."]}